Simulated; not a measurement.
{"kind": "the pinning of a ferroelectric domain wall by a point defect", "material": "HfO₂", "phase": "the polar orthorhombic phase (Pca2₁), with its long axis a, its polar and spacer layers of oxygen stacked along b, and its polar axis c. Its non-polar parent is taken as the cubic fluorite", "condition": "on its own relaxed lattice", "wall": "180° wall on (100), with the tetragonal pattern reversed and the polar layers in register", "domains": "B is A under the operation (a,b,−c) about a cation's site of the cubic fluorite. The tetragonal pattern is the oxygen columns' alternating shift along a.", "route": "As the wall moves, the threefold oxygens pass through the cations' plane, into the next tetrahedron along c.", "defect": "Sc in place of Hf, with a charge of −1", "site": "at (0, 0, 0) of the non-polar parent's cell", "method": "Plane-wave PAW DFT at 0 K, with no applied field and no zero-point energy, in our DFT code, whose builds are named with the runs below. The main method is r²SCAN+rVV10, on whose forces the structures were relaxed. The periodic cell has 192 sites and two walls, and is 42 Å long. Its vectors are held at the clean cell's, midway through a step. The defect repeats every 7.1 Å along the wall, one to 51 Å², and every energy is for that area. A uniform background balances its charge, with no correction. Its images make a charged sheet, whose field can attract a wall that is more polarisable than a domain. One wall was put at 6 places, 2.6 Å apart. At each, the defect began on its own site, wherever the switching had carried that, and its diffusion wasn't searched. Deep in a domain the defect lies 11.8 Å or more from either wall. Each time DFT relaxed it, the learned potential PET-MAD then relaxed 11 shaken copies, and DFT tried the lowest other forms that it found, and those from the wall's other places, if any. PET-MAD also relaxed up to 12 starts each time with one nearby oxygen moved by about 1 Å. DFT tried up to three low forms from those, and any like forms from the other places, short of a hop, which lowered none of the structures. A wall's stated distance leaves out any slide or lean of under a fifth of a step. At its lowest place, the host's moves and any empty site count from a clean cell whose wall lies only about there, which can shift them by 0.1 Å or more. A climbing elastic band joins each place to the next. It began on the clean wall's path, and on another too where PET-MAD found a lower one from other orders of the moving rows. The values in r²SCAN, PBEsol, LDA and HSE06 are single points on the main method's structures, stretched to each one's own lattice, which tend to agree better than separate relaxations would. Our DFT code's energies are on a shifted 2×2×1 k-mesh, at a cutoff of 540 eV (510 in HSE06). Its search for lower electronic states was on for each of those points, which were closed shells, without spin.", "numerical_checks": "For 55 cases in AlN, GaN and ZnO, a cell of 1.5 or 2 times the area, with longer columns, changed 54 bindings by 0.012 eV on average (7% of their mean size, and 0.15 eV at most, though some under 0.04 eV rose by half or more), and one by 0.22 eV, or 46% (GaN's N vacancy with a charge of +3, which took another form in the wider cell). But the barrier through the defect, less the clean wall's, fell in 46 of the 47 that have one, on average by about 100% of its mean size, and in nine enough to change its sign. For three defects in PbTiO₃, at 2.25 times the area, those two changes were 27% and 87%. For six at HfO₂'s Pbca wall, at twice the area, they were 7% and 104%, and for a charged vacancy the second changed sign. At another of HfO₂'s (010) walls three bindings fell by 8 to 38%, most for a charged vacancy that had held the wall partway through a step. So barriers, and such bindings, hold only for the cell that is named. Other walls of fluorites, and the niobates, hadn't been compared so. In 16 cases VASP's bindings on the same structures differed by 4% on average. Three times as many shaken copies changed none of 15 defects in AlN, HfO₂ and PbTiO₃ by over 1 meV, but shakes can miss a lower form altogether. Only fluorites can have had such starts, and the method says if they did. ", "series": ["The 180° wall on (100), with the tetragonal pattern reversed and the polar layers in register, moving so that the threefold oxygens pass through the cations' plane, into the next tetrahedron along c, in HfO₂, on its own relaxed lattice, with a defect at (0, 0, 0) of the non-polar parent's cell, in a supercell of 192 sites, changing the defect", "The 180° wall on (100), with the tetragonal pattern reversed and the polar layers in register, moving so that the threefold oxygens pass through the cations' plane, into the next tetrahedron along c, with Sc in place of a cation, with a charge of −1, at (0, 0, 0) of the non-polar parent's cell, in a supercell of 192 sites, changing the crystal"], "lab_check": "No measured wall energy, barrier or binding energy was found for HfO₂ or ZrO₂, so these values are unchecked. Of the first twelve 180° walls calculated in Hf₀.₅Zr₀.₅O₂, the main method's lowest is the one that is locally Pbca, which is the one that has been imaged (PMC8814215). That is a weak test, since earlier calculations agree. A preprint's line scans find more La at two of HfO₂'s walls than in the domains (arXiv:2603.15041), and our mark, set beforehand, was that La paired with a vacancy binds by over 0.05 eV at more than half of the walls. It does so at four of the six that were calculated, one of them by only 0.07 eV, and the other two give no binding, since the vacancy hops. That too is weak, as it tests only a sign, and our rule for telling a hop was settled after those runs.", "frame": "The wall lies in the xy plane, with the domain A above it and B below, and a step moves it upwards, so that B grows. From the non-polar parent, A's cations are shifted against its anions towards +x, and B's towards −x, and at a 90° wall both towards +z as well. A row is a line of atoms along x.", "meanings": "The binding energy is how far the lowest of the wall's places lies below the defect deep in the domain that it prefers. It's about zero or negative for a defect that repels the wall. The highest climb is the largest rise from any place to a later one as the wall passes, where steps beyond those calculated are taken to have the clean barrier.", "binding_energy_eV": {"r²SCAN+rVV10": 0.074, "r²SCAN": 0.084, "PBEsol": 0.086, "LDA": 0.084, "HSE06": 0.094}, "energy_deep_in_B_less_that_deep_in_A_eV": {"r²SCAN+rVV10": 0.0, "r²SCAN": 0.0, "PBEsol": 0.0, "LDA": 0.0, "HSE06": 0.0}, "clean_wall's_barrier_eV": {"r²SCAN+rVV10": 0.097, "r²SCAN": 0.09, "PBEsol": 0.103, "LDA": 0.124, "HSE06": 0.097}, "barrier_of_the_step_through_the_defect_upwards_and_downwards_eV": {"r²SCAN+rVV10": [0.052, 0.199], "r²SCAN": [0.049, 0.206], "PBEsol": [0.054, 0.213], "LDA": [0.065, 0.222], "HSE06": [0.056, 0.226]}, "highest_climb_to_pass_the_defect_upwards_and_downwards_eV": {"r²SCAN+rVV10": [0.203, 0.206], "r²SCAN": [0.2, 0.206], "PBEsol": [0.212, 0.217], "LDA": [0.232, 0.235], "HSE06": [0.217, 0.226]}, "agreement": "The methods agree on the sign of the defect's binding energy to the wall, and span 21% of the largest value. The methods agree on the sign of the barrier of the step through the defect, as the mean of its two directions, less the clean wall's, and span 55% of the largest value. The methods agree on the sign of the highest climb to pass the defect, in the harder direction, less the clean wall's barrier, and span 16% of the largest value.", "as_the_wall_passes": {"states": ["defect deep in A", "wall 6.5 Å below the defect", "top of band 1", "wall 3.9 Å below the defect", "top of band 2", "wall 1.3 Å below the defect", "top of band 3", "wall 0.7 Å above the defect", "top of band 4", "wall 3.9 Å above the defect", "top of band 5", "wall 6.5 Å above the defect", "defect deep in B"], "energies_eV": {"r²SCAN+rVV10": [0.0, 0.006, 0.113, 0.016, 0.131, 0.071, 0.124, -0.075, 0.128, 0.011, 0.115, -0.001, 0.0], "r²SCAN": [0.0, 0.006, 0.105, 0.015, 0.121, 0.073, 0.122, -0.084, 0.117, 0.011, 0.108, -0.001, 0.0], "PBEsol": [0.0, 0.006, 0.114, 0.015, 0.131, 0.072, 0.126, -0.086, 0.126, 0.011, 0.119, -0.001, 0.0], "LDA": [0.0, 0.005, 0.132, 0.016, 0.151, 0.073, 0.138, -0.084, 0.148, 0.01, 0.138, -0.001, 0.0], "HSE06": [0.0, 0.006, 0.112, 0.015, 0.127, 0.077, 0.132, -0.094, 0.124, 0.01, 0.116, -0.001, 0.0]}}, "in_r²SCAN+rVV10": {"clean_wall_energy_mJ_per_m2": 268, "single_domain": {"lattice_Å": {"a": 5.231, "b": 5.018, "c": 5.043}, "change_of_polarisation_as_the_wall_passes_by_Berry_phases_µC_per_cm2": 136.1}, "deep_in_A": {"Sc in place of Hf": {"distances_to_the_nearest_counter_ions_Å": [2.05, 2.13, 2.15, 2.17, 2.2, 2.24, 2.3, 3.25], "Bader_charge": 2.14}, "furthest_move_of_a_host_atom": "O, by 0.07 Å"}, "deep_in_B": {"Sc in place of Hf": {"distances_to_the_nearest_counter_ions_Å": [2.05, 2.13, 2.15, 2.17, 2.2, 2.24, 2.3, 3.25], "Bader_charge": 2.14}, "furthest_move_of_a_host_atom": "O, by 0.07 Å"}, "at_the_lowest_of_the_wall's_places": {"Sc in place of Hf": {"distances_to_the_nearest_counter_ions_Å": [2.04, 2.08, 2.08, 2.15, 2.21, 2.27, 2.94, 3.03], "Bader_charge": 2.12}, "furthest_move_of_a_host_atom": "O, by 0.29 Å"}}, "from_the_last_filled_level_to_the_first_empty_one_on_the_k-mesh_deep_in_A_deep_in_B_and_at_the_lowest_place_eV": {"about": "The charged sheet bends the bands across this cell, which can narrow these by 1 eV or more, and in a squat cell its images can widen them. So they're neither the crystal's gap nor a lone defect's level.", "r²SCAN+rVV10": [4.4, 4.4, 4.06], "HSE06": [5.45, 5.45, 5.11], "with_the_walls_and_no_defect": {"r²SCAN+rVV10": 4.75, "HSE06": 5.88}}, "structure_in_r²SCAN+rVV10": {"about": "The atoms within 3.9 Å of the defect at the lowest of the wall's places, in Å from it.", "atoms": ["Sc 0.000 0.000 0.000", "O -0.569 1.808 -0.751", "O 0.441 0.921 1.814", "O 1.281 -0.838 -1.411", "O -1.330 -1.183 1.210", "O -1.276 -0.950 -1.540", "O 1.217 -1.519 1.172", "O 2.750 0.916 0.472", "O -2.871 0.891 0.416", "O -0.362 -3.109 -0.755", "Hf 2.374 0.016 2.254", "O 1.917 1.801 -2.030", "Hf -2.435 -2.244 -0.303", "Hf 0.068 -2.241 -2.572", "Hf 2.524 -2.294 -0.313", "Hf -0.150 -2.271 2.616", "Hf -2.748 0.022 2.268", "O -0.616 1.027 -3.415", "Hf 0.030 2.743 -2.498", "Hf -2.519 2.723 -0.313", "Hf -0.110 2.676 2.588", "Hf 2.608 2.774 -0.303", "Hf -2.501 0.058 -2.892", "Hf 2.541 0.062 -2.884", "O 1.205 3.499 1.124"]}, "run_times": ["r²SCAN+rVV10 relaxation of the unit cell in our DFT code, with starts or steps proposed by the learned potential PET-MAD, and its Berry phases (12 atoms): 73 s on 8 vCPUs (AMD EPYC).", "r²SCAN+rVV10 relaxations and elastic bands of a clean wall in our DFT code, with starts or steps proposed by the learned potential PET-MAD (96 atoms): 1,931 s on 8 vCPUs (AMD EPYC).", "r²SCAN+rVV10 single points in our DFT code, with a search for lower electronic states (96 atoms): 954 s on 8 vCPUs (AMD EPYC).", "r²SCAN+rVV10 relaxations and elastic bands of the clean wall in the defect's cell, in our DFT code, with starts or steps proposed by the learned potential PET-MAD (192 atoms): 2,864 s on 32 vCPUs (AMD EPYC).", "r²SCAN+rVV10 relaxations of the defect with the wall at one place, in our DFT code, with starts or steps proposed by the learned potential PET-MAD, 8 runs (192 atoms): 269 to 716 s each on 16 vCPUs (AMD EPYC, Intel Xeon).", "r²SCAN+rVV10 relaxations in our DFT code, where the defect's forms at the wall's places differed, from each other's (192 atoms): 560 s on 16 vCPUs (Intel Xeon).", "a search by the learned potential PET-MAD for forms of the defect with one anion moved far, and r²SCAN+rVV10 relaxations in our DFT code of any low ones, 8 runs (192 atoms): 78 to 646 s each on 16 vCPUs (AMD EPYC, Intel Xeon).", "r²SCAN+rVV10 elastic bands of one step of the wall, in our DFT code, with starts or steps proposed by the learned potential PET-MAD, 5 runs (192 atoms): 1,361 to 2,087 s each on 16 vCPUs (AMD EPYC, Intel Xeon).", "r²SCAN+rVV10 single points in our DFT code, with a search for lower electronic states, 2 runs (192 atoms): 1,357 to 2,777 s each on 16 vCPUs (AMD EPYC).", "r²SCAN relaxation of the unit cell in our DFT code, with starts or steps proposed by the learned potential PET-MAD, and its Berry phases (12 atoms): 61 s on 8 vCPUs (AMD EPYC).", "r²SCAN single points in our DFT code, with a search for lower electronic states, 2 runs (192 atoms): 1,471 to 6,852 s each on 16 vCPUs (AMD EPYC, Intel Xeon).", "PBEsol relaxation of the unit cell in our DFT code, with starts or steps proposed by the learned potential PET-MAD, and its Berry phases (12 atoms): 63 s on 8 vCPUs (AMD EPYC).", "PBEsol single points in our DFT code, with a search for lower electronic states, 2 runs (192 atoms): 311 to 746 s each on 16 vCPUs (AMD EPYC, Intel Xeon).", "LDA relaxation of the unit cell in our DFT code, with starts or steps proposed by the learned potential PET-MAD, and its Berry phases (12 atoms): 55 s on 8 vCPUs (AMD EPYC).", "LDA single points in our DFT code, with a search for lower electronic states, 2 runs (192 atoms): 309 to 553 s each on 16 vCPUs (AMD EPYC, Intel Xeon).", "HSE06 relaxation of the unit cell in our DFT code, with starts or steps proposed by the learned potential PET-MAD (12 atoms): 63 s on 8 vCPUs (AMD EPYC).", "HSE06 single points in our DFT code, with a search for lower electronic states (192 atoms): 183 s on one H200.", "HSE06 single points in our DFT code, with a search for lower electronic states (192 atoms): 11,275 s on 32 vCPUs (Intel Xeon)."]}